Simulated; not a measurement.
{"material": "amorphous Si₅₄Al₄₆ oxynitride with 26% N", "family": "silicate glasses and oxynitrides", "design": {"base": "Al", "second": "Si", "second_percent": 54, "third": null, "third_percent": 0, "fourth": null, "fourth_percent": 0, "nitrogen": 26}, "nominal_atomic_percent": {"Al": 17.92, "N": 15.87, "O": 45.17, "Si": 21.04}, "method": "One cell of this glass, which learned potentials quenched from the melt and DFT then relaxed. One cell's values scatter about the glass's. Springs kept the hot anions from pairing. So fast a quench leaves more disorder than a real glass has, and the composition may really crystallise or unmix. VASP then calculated the cells in r²SCAN+rVV10 at one k-point, without spin. A cell counts as relaxed if no force is over 0.15 eV/Å. A learned potential proposes how the ions follow a strain or a field, and directions in which it slides are pinned. That can leave one cell's modulus a fifth too high. The moduli are Voigt's averages, an upper bound. Neighbours are counted within 1.32 times the cation's usual distance to its three nearest anions, and their means are over the cations. The mean bond length averages each kind of bond's median. The formation energy is from the elements' crystals and molecules, whose runs had their own cutoff and k-meshes, with no correction. The electrons' responses are plain r²SCAN's. The spectrum is of independent electrons on a finer mesh, with the empty bands raised by HSE06's shift. Tauc's line is fitted where α is 30,000 to 200,000 per cm, and no gap is given where it ends well below the cells' lowest transitions. The index is at 633 nm, from ε∞ in a finite field, with that spectrum's dispersion.", "check_against_measurements": {"summary": "Against measurements on dense films and bulk glasses of oxides and oxynitrides, this method's mean error, and its root-mean-square error in a change, were: density 1% low and 5% (45 cases); Young's modulus 18% low and 21% (29 cases); index 1% high and 3% (34 cases); dielectric constant κ 3% low and 37% (76 cases); Tauc gap 13% low and 23% (31 cases, and 1 with no value). Over amorphous materials of all sorts, they were 1% high and 2% for 50 bond lengths, and 1% high and 13% for 53 coordination numbers. No formation energy or thermal conductivity was compared.", "properties": {"density": {"bar": "met", "least_change_taken_as_resolved": "12%"}, "Young's modulus": {"bar": "missed, with an error in a change of 21% (23% among films), against a bar of 11% and 64% for predicting no change", "least_change_taken_as_resolved": "26%"}, "refractive index": {"bar": "missed, with an error in a change of 4.1% among films, against a bar of 3.5% and 19% for predicting no change", "least_change_taken_as_resolved": "7%"}, "dielectric constant κ": {"bar": "missed, with an error in a change of 37% (45% among films), against a bar of 15% and 90% for predicting no change", "least_change_taken_as_resolved": "57%"}, "Tauc gap": {"bar": "missed, with an error in a change of 23%, against a bar of 9% and 39% for predicting no change", "least_change_taken_as_resolved": "26%"}, "mean bond length": {"bar": "missed, with an error in a change of 2.7% among films, against a bar of 2% and 22% for predicting no change", "least_change_taken_as_resolved": "4%"}, "mean coordination number": {"bar": "missed, with an error in a change of 13% (15% among films), against a bar of 10% and 69% for predicting no change", "least_change_taken_as_resolved": "17%"}}}, "atoms_in_the_cell": {"Al": 18, "N": 16, "O": 47, "Si": 22}, "density_g_per_cm3": 2.701, "youngs_modulus_gpa": 130.721, "mean_coordination": 4.15, "mean_bond_length_angstrom": 1.741, "formation_energy_ev_per_atom": -2.513, "static_dielectric_constant": 6.201, "refractive_index": 1.666, "tauc_gap_ev": 5.662, "bulk_modulus_gpa": 83.229, "shear_modulus_gpa": 52.785, "electronic_dielectric_constant": 2.731, "hse06_gap_between_levels_at_gamma_ev": 5.158, "failures": [], "structure_from_the_learned_potential": {"cubic_cell_side_angstrom": 10.88, "positions_angstrom": {"Al": [[9.457, 9.07, 4.898], [9.112, 8.674, 8.14], [10.853, 3.98, 7.096], [5.912, 3.764, 9.6], [9.806, 0.824, 6.98], [6.792, 7.449, 4.054], [9.222, 3.982, 3.299], [5.307, 5.143, 6.919], [2.847, 5.074, 8.843], [8.588, 10.093, 0.218], [6.074, 1.003, 10.813], [0.993, 3.988, 3.841], [3.638, 10.327, 10.359], [2.235, 4.977, 6.141], [4.712, 10.129, 6.988], [10.429, 1.051, 4.08], [8.938, 1.894, 9.788], [6.842, 1.074, 7.81]], "N": [[4.677, 2.284, 4.023], [6.507, 1.799, 6.166], [6.324, 10.193, 7.786], [7.766, 3.539, 4.244], [6.281, 5.128, 8.473], [2.795, 9.076, 3.704], [2.424, 5.515, 10.603], [0.079, 8.33, 4.176], [0.901, 0.15, 7.678], [2.305, 1.949, 8.611], [6.813, 5.89, 5.787], [10.413, 5.44, 3.608], [9.655, 9.792, 6.625], [7.197, 0.887, 3.632], [3.876, 0.871, 6.484], [1.16, 4.399, 2.003]], "O": [[5.612, 1.388, 1.555], [6.676, 4.037, 0.302], [2.3, 2.837, 0.217], [1.162, 9.59, 1.705], [0.839, 3.716, 5.597], [2.773, 4.336, 4.354], [4.222, 1.17, 10.347], [8.179, 7.076, 7.887], [7.756, 8.943, 4.243], [10.219, 9.783, 10.784], [7.518, 6.054, 3.298], [6.328, 2.06, 9.252], [4.584, 3.609, 6.386], [3.501, 10.176, 8.406], [5.264, 7.912, 3.502], [3.788, 4.06, 1.929], [1.864, 10.74, 10.312], [1.178, 6.287, 5.604], [3.609, 5.688, 7.281], [7.79, 9.701, 1.711], [9.333, 7.05, 5.574], [5.273, 4.89, 3.93], [6.054, 7.742, 9.245], [10.614, 1.489, 10.088], [4.099, 3.718, 9.441], [8.562, 1.095, 8.204], [8.016, 6.119, 10.374], [1.432, 4.666, 7.853], [1.631, 9.084, 6.19], [0.035, 6.57, 0.806], [0.911, 0.104, 4.552], [7.948, 0.851, 10.849], [9.318, 4.812, 6.909], [2.398, 7.255, 1.761], [5.689, 10.129, 10.385], [9.186, 4.615, 1.512], [8.092, 9.227, 9.543], [3.678, 9.448, 1.0], [4.984, 10.507, 3.542], [8.911, 3.621, 9.956], [10.821, 8.334, 8.295], [9.209, 1.518, 5.434], [10.641, 2.35, 7.709], [10.486, 2.684, 3.415], [1.52, 8.213, 10.37], [9.46, 10.521, 3.627], [4.639, 8.969, 5.749]], "Si": [[1.631, 6.872, 0.373], [0.442, 9.433, 7.231], [3.255, 2.368, 9.918], [0.898, 9.64, 0.097], [4.424, 9.115, 4.168], [8.177, 4.593, 0.11], [7.634, 1.951, 4.919], [10.724, 5.405, 1.878], [4.112, 3.853, 3.507], [8.398, 6.054, 6.531], [2.464, 4.271, 0.969], [2.676, 0.574, 7.648], [6.447, 9.331, 9.196], [1.377, 9.393, 4.573], [2.595, 8.861, 2.027], [0.694, 1.468, 8.838], [7.902, 10.3, 3.177], [5.526, 1.08, 3.101], [4.833, 2.123, 5.787], [10.825, 6.736, 4.708], [6.838, 4.949, 4.287], [7.052, 6.457, 9.093]]}}, "structure_relaxed_by_dft": {"cubic_cell_side_angstrom": 10.853, "positions_angstrom": {"Al": [[9.425, 9.039, 4.915], [9.096, 8.64, 8.143], [10.806, 3.962, 7.086], [5.895, 3.757, 9.566], [9.788, 0.812, 6.974], [6.776, 7.426, 4.039], [9.192, 3.975, 3.276], [5.282, 5.136, 6.887], [2.832, 5.067, 8.807], [8.56, 10.061, 0.224], [6.06, 1.006, 10.788], [0.983, 3.987, 3.819], [3.638, 10.312, 10.332], [2.208, 4.961, 6.118], [4.7, 10.074, 6.979], [10.41, 1.058, 4.071], [8.919, 1.891, 9.771], [6.829, 1.062, 7.793]], "N": [[4.661, 2.269, 4.012], [6.496, 1.777, 6.149], [6.32, 10.15, 7.758], [7.75, 3.534, 4.241], [6.272, 5.115, 8.433], [2.794, 9.059, 3.701], [2.424, 5.511, 10.562], [0.077, 8.326, 4.173], [0.904, 0.124, 7.695], [2.31, 1.949, 8.574], [6.784, 5.895, 5.755], [10.378, 5.44, 3.581], [9.634, 9.761, 6.638], [7.195, 0.895, 3.613], [3.872, 0.842, 6.467], [1.162, 4.407, 1.988]], "O": [[5.586, 1.371, 1.553], [6.647, 4.038, 0.299], [2.286, 2.833, 0.205], [1.152, 9.576, 1.706], [0.813, 3.718, 5.578], [2.76, 4.311, 4.342], [4.223, 1.178, 10.31], [8.139, 7.072, 7.859], [7.729, 8.921, 4.25], [10.193, 9.782, 10.73], [7.504, 6.036, 3.274], [6.32, 2.056, 9.226], [4.585, 3.59, 6.373], [3.496, 10.135, 8.403], [5.246, 7.871, 3.48], [3.786, 4.034, 1.911], [1.864, 10.752, 10.302], [1.18, 6.282, 5.575], [3.588, 5.681, 7.245], [7.776, 9.652, 1.717], [9.3, 7.037, 5.552], [5.255, 4.873, 3.908], [6.015, 7.718, 9.231], [10.597, 1.524, 10.093], [4.088, 3.728, 9.413], [8.546, 1.077, 8.201], [7.997, 6.125, 10.345], [1.409, 4.66, 7.834], [1.643, 9.064, 6.185], [0.031, 6.567, 0.778], [0.917, 0.118, 4.565], [7.929, 0.851, 10.837], [9.273, 4.799, 6.9], [2.386, 7.245, 1.755], [5.674, 10.106, 10.363], [9.159, 4.608, 1.494], [8.067, 9.188, 9.535], [3.676, 9.445, 1.004], [5.007, 10.465, 3.578], [8.872, 3.62, 9.91], [10.799, 8.258, 8.272], [9.194, 1.51, 5.424], [10.626, 2.326, 7.69], [10.456, 2.678, 3.386], [1.534, 8.222, 10.335], [9.447, 10.493, 3.627], [4.624, 8.896, 5.756]], "Si": [[1.634, 6.868, 0.354], [0.45, 9.386, 7.231], [3.249, 2.371, 9.882], [0.899, 9.641, 0.096], [4.419, 9.069, 4.173], [8.152, 4.595, 0.102], [7.624, 1.948, 4.909], [10.695, 5.405, 1.857], [4.097, 3.83, 3.491], [8.358, 6.044, 6.508], [2.46, 4.267, 0.957], [2.669, 0.564, 7.628], [6.425, 9.301, 9.175], [1.378, 9.378, 4.568], [2.592, 8.85, 2.028], [0.706, 1.46, 8.842], [7.89, 10.271, 3.178], [5.517, 1.068, 3.1], [4.824, 2.1, 5.774], [10.796, 6.729, 4.682], [6.815, 4.935, 4.267], [7.023, 6.445, 9.066]]}}, "run_times": ["melt and quench on the learned potential PET-MAD-S 1.6 (with VASP's single points, to correct its pressure), 6 runs (100 to 103 atoms): 3,263 to 7,128 s each on 4 vCPUs (AMD EPYC, Intel Xeon).", "r²SCAN+rVV10 relaxation in VASP, 6 runs (100 to 103 atoms): 221 to 487 s each on 16 vCPUs (AMD EPYC, Intel Xeon).", "r²SCAN response to a field in VASP, 4 runs (100 to 103 atoms): 627 to 1,031 s each on 16 vCPUs (AMD EPYC, Intel Xeon).", "r²SCAN+rVV10 force constants in VASP, 4 runs (100 to 103 atoms): 520 to 682 s each on 16 vCPUs (AMD EPYC, Intel Xeon).", "r²SCAN+rVV10 elastic constants in VASP, 6 runs (100 to 103 atoms): 631 to 1,048 s each on 16 vCPUs (AMD EPYC, Intel Xeon).", "HSE06 levels in VASP, 4 runs (100 to 103 atoms): 88 to 183 s each on 16 vCPUs (AMD EPYC, Intel Xeon).", "r²SCAN optical spectrum in VASP, 4 runs (100 to 103 atoms): 240 to 565 s each on 16 vCPUs (AMD EPYC, Intel Xeon)."]}